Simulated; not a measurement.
{"formula": "ZnGaAlSe4", "space_group": "I-4", "property": "band gap under pressure", "method": {"name": "r²SCAN, from cells of slightly less and more volume with the shape and atoms relaxed, at 0 K", "program": "dft", "known_error": "In our tests of r²SCAN on nine mostly stiff crystals without moments, the gap's dE/d ln V was on average 1.0 eV from the measured one and its dE/dP 7 meV per GPa, though a soft crystal's error per GPa can be many times that."}, "notes": ["The remaining notes are on the crystal's structure and ground state.", "The gap in r²SCAN is typically 20 to 30% too narrow, by our tests."], "structure": {"cell": {"a": 5.573, "c": 10.901}, "sites": [["Zn", "2a", 0, 0, 0], ["Ga", "2b", 0, 0, 0.5], ["Al", "2c", 0, 0.5, 0.25], ["Se", "8g", 0.2385, 0.2542, 0.6327]], "relaxed_in": "r²SCAN", "starting_structure": "a calculated one, made by putting other elements into a structure from the Materials Project or the Crystallography Open Database and relaxing it with the learned potential PET-OMat"}, "values": {"gap_slope_with_pressure_meV_per_GPa": 72.4, "gap_slope_with_log_volume_eV": -3.23, "least_direct_gap_slope_with_log_volume_eV": -3.23, "hydrostatic_bulk_modulus_GPa": 44.6}, "ground_state": {"method": "r²SCAN", "program": "dft", "energy_above_hull_meV_per_atom": 2, "band_gap_eV": 2.26, "magnetic_order": "none"}, "notes_on_the_results": {"notes": ["With 2% less and more volume (steps of 0.02 in ln V), and the shape and atoms relaxed, the pressure changes by +0.93 and −0.86 GPa, which is a bulk modulus of 44.6 GPa. Each 1% of volume changes a by 0.36% and c by 0.28%.", "The r²SCAN gap changes by +63 meV when squeezed and by −66 meV when stretched, so dE/d ln V is −3.23 eV and dE/dP is 72.4 meV per GPa.", "The gap stays direct, so the least direct gap has nearly the same slope."]}, "run_times": {"this_property": ["r²SCAN relaxation in a fixed cell, 5 runs (7 atoms, 245 k-points): from 8 s (1 step) to 14 s (4 steps) on 16 vCPUs (AMD EPYC), summing to 53 s.", "r²SCAN single point with band energies, 3 runs (7 atoms, 4×4×4 k-mesh): from 10 s (bands at 24 k-points) to 12 s (bands at 44 k-points) on 4 vCPUs (AMD EPYC), summing to 32 s.", "Together these used 16 vCPU-minutes."]}}